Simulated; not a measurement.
{"formula": "ZnGaAl6", "space_group": "P4/mmm", "property": "optical response and colour of a metal", "method": {"name": "r²SCAN", "program": "dft", "known_error": "In our tests on 21 metals, its reflectance near 633 nm missed the measured one by 4 percentage points in the median, but by 19 to 28 in copper, TiN and AuAl₂, and in an earlier test by 38 in VN."}, "notes": ["The spectrum is that of independent particles, without local fields or spin–orbit coupling. The free electrons' damping isn't calculated, but taken as 0.1 eV. The transitions between bands are smeared by 0.1 eV, and their lifetimes, which would smooth peaks and dips, are left out.", "A reflectance is a flat surface's at normal incidence, and the colour is that of its mirror reflection in daylight. They and ε are means over polarisations. The film is free-standing and has that mean ε, and the sunlight is AM1.5G. The sphere is far smaller than the wavelength, and a value for a range is a mean over photon energy. The dip is the lowest clear local minimum from 390 to 750 nm, and its place is only rough.", "The lowest plasmon is taken as the first energy at which ε₁ rises through zero with an ε₂ under 2, or under 5 if that zero is sharp. The strongest peak of energy loss can lie far higher. Over 8 eV ε₁ often grazes zero, so the plasmon can be many eV wide, and another zero could have counted. Its energy hasn't been tested against measurement."], "values": {"unscreened_plasma_energy_of_free_electrons_eV": 11.27, "least_unscreened_plasma_energy_over_polarisations_eV": 11.19, "polarisation_of_plasmon_and_onset": "none, as they are those of the mean ε", "lowest_plasmon_eV": 15.41, "interband_onset_eV": null, "reflectance_percent": {"450 nm": 90, "550 nm": 89, "633 nm": 86, "650 nm": 85}, "permittivity_at_633_nm": {"ε1": -55, "ε2": 40}, "dip_in_reflectance": {"wavelength_nm": 740, "reflectance_percent": 76}, "interband_ε2": {"0.5 eV": 169, "0.75 eV": 96, "1 eV": 33, "1.25 eV": 18, "1.5 eV": 17, "2 eV": 34, "3 eV": 7.2, "5 eV": 1.3}, "plasmonic_quality_−ε1/ε2_at_633_nm": 1.4, "colour_CIELAB": {"L*": 95, "a*": -1, "b*": -1, "C*": 1}, "sunlight_absorbed_by_an_opaque_piece_percent": 10, "daylight_through_a_10_nm_film_percent": 7, "width_of_hyperbolic_range_eV": 0.0, "absorption_of_a_small_sphere_in_water_um2_per_um3": {"400 to 700 nm": 2.8, "700 to 1350 nm": 1.1}, "mean_interband_ε2_from_800_to_2500_nm": 59}, "structure": {"cell": {"a": 3.987, "c": 7.981}, "sites": [["Zn", "1a", 0, 0, 0], ["Ga", "1b", 0, 0, 0.5], ["Al", "1c", 0.5, 0.5, 0], ["Al", "1d", 0.5, 0.5, 0.5], ["Al", "4i", 0, 0.5, 0.2459]], "relaxed_in": "r²SCAN", "starting_structure": "a calculated one from the Alexandria database"}, "ground_state": {"method": "r²SCAN", "program": "dft", "energy_above_hull_meV_per_atom": 47, "magnetic_order": "none"}, "notes_on_the_results": {"notes": ["The free electrons' plasma energy is 11.27 eV (11.3 across c and 11.2 along c). With the transitions between bands, the lowest plasmon lies at 15.41 eV, where the mean ε₁ rises through zero and ε₂, with the free electrons' part, is 0.13.", "Up to 8 eV, the mean ε₂ of the transitions between bands has a local peak of 55 at 1.8 eV. It is already over 1 at 0.3 eV, the lowest energy that is looked at, so no onset is given. A clear window, in which it stays under 1 just above the plasmon, is looked for only where the plasmon lies under 5 eV.", "Between 0.5 and 5 eV, a small sphere of it in water absorbs with its most prominent peak at 1.64 eV, where its cross-section for each volume is 3.4 μm² per μm³ and ε is −27 + 35i for the polarisation that absorbs most. By 5 eV that cross-section has risen further, to 21. The sphere's plasmon needs ε₁ near −3.5 and a small ε₂."]}, "run_times": {"this_property": ["r²SCAN single point with independent-particle optics (8 atoms, 486 k-points, 65 bands, k·p interpolation between the k-points): 64 s on 4 vCPUs (AMD EPYC)."]}}